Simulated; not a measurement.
{"material": "amorphous SiO₂/largely crystalline HfO₂ with an oxide layer of 50% Al and 50% Ta, at 10.9×10¹⁴ cations/cm²", "family": "thinner and thicker dipole layers between amorphous silica and largely crystalline hafnia", "design": {"dopant": "Ta", "codopant": "Al", "share": 50, "cations": 12}, "added_cations_1e14_per_cm2": {"Al": 5.44, "Ta": 5.44}, "method": "Learned potentials made this structure. NEP89 quenched the two films, and PET-MAD relaxed them, and then, with every mass set to 25 u, melted the middle of the stack at 5000 K, held it at 3200 K for 4.5 ps, cooled it to 1400 K in 9 ps and then to 100 K, and relaxed it. r²SCAN at 500 eV (PAW, Γ point, dipole correction) then relaxed it for up to 12 steps, towards 0.12 eV/Å. Atoms tagged 0 stayed where the potentials put them, and those tagged 2 moved as one body. The undoped stacks' and crystalline oxides' values were calculated beforehand in the DFT code, with the same PAW files. A threshold shift is the vacuum step of a blank, which is the same stack with a layer of HfO₂, less this stack's. The blank's layer has as many cations as this one. What HSE06 adds to the blank is taken from a blank with eight. No cell was tested for whether bonds still join the silica to the hafnia.", "check_against_measurements": "At this dose the method failed its check. With La, Al and Y, mean shifts from the blank were 0.37 V off, where predicting no shift gives 0.29, though the three came out in the measured order. From the stack with no layer, which wasn't the check's zero, they were 0.20 V off. The measured values were interpolated or scaled from other doses, and the other elements and quantities are unchecked at this one. Measured with Al alone, in other stacks: +40 mV for each 10¹⁴/cm² (Suarez-Segovia et al., IEEE Electron Device Letters), and +0.12 V for 0.56 nm of its oxide (Zheng et al., IEEE Transactions on Electron Devices, 2022). Measured with Ta alone, in other stacks: about +0.1 V from a cap of unknown dose (Sato et al., VLSI Symposium 2008).", "limits": "There is no silicon channel, gate metal or fixed charge, and the layer was put at the interface by hand. The potentials have no explicit long-range electrostatics. PET-MAD's energies favour large dipoles more than r²SCAN's do, so it probably exaggerates differences between layers. The slab's free faces can set its gap. The melt's height is fixed by an assumed volume for each oxide, which the added thickness mostly repeats.", "note": "This is one small glass. Its step scatters from glass to glass by 0.6 to 1.2 V, depending on the layer, so only the mean of many is a prediction. A state's shares are as the DFT code divides it among the atoms, and another division would give other shares.", "zero_of_the_shifts": "The blank only adds HfO₂ to HfO₂, which should shift nothing, yet its vacuum step lies 0.41 ± 0.05 V from that of the stack with no layer, for an unknown cause. So the zero of these shifts is unsure by about that much, and those from the blank were mostly more negative than the measured ones.", "threshold_shift_of_all_cells_V": {"mean": 0.024, "standard_error": 0.073, "cells": 128, "mean_from_the_stack_with_no_layer": 0.434}, "r2SCAN": {"vacuum_step_hafnia_less_silica_eV": -2.126, "slab_gap_eV": 3.474, "highest_filled_state_shares": {"O": 0.96, "Si": 0.03, "Hf": 0.0, "Al": 0.01, "Ta": 0.01}, "lowest_empty_state_shares": {"O": 0.38, "Si": 0.0, "Hf": 0.05, "Al": 0.01, "Ta": 0.56}, "threshold_shift_V": 0.15, "largest_force_left_eV_per_angstrom": 0.905, "dopants": {"Al": {"effective_coordination_number": 4.04, "oxygen_bond_angstrom": 1.776, "share_of_its_oxygens_on_Si": 0.13, "share_of_its_oxygens_on_Hf": 0.57}, "Ta": {"effective_coordination_number": 4.87, "oxygen_bond_angstrom": 1.924, "share_of_its_oxygens_on_Si": 0.36, "share_of_its_oxygens_on_Hf": 0.24}}, "Si_O_Si_bridges": 42, "oxygens_on_one_Si": 12, "O_O_bonds": 0}, "structure_from_the_learned_potentials": {"cell_angstrom": [10.5, 10.5, 31.0], "elements": "O O Si O Si O O O O O Si Si O O O O O O O Si O O Si O O O O O Si O O O O Si O Si O Si O O Si O O O Si O O O Si O Si Si Si Si Si O O O O O O O O O Si Si Si Si O Si O Si Hf O O O Hf Hf O O O O O O Hf Hf O O O O O O O O O O O O O O O Hf Hf O O Hf Hf O O Hf Hf O O O Hf O O Hf Hf Hf O Hf O O O O O Hf O O Hf Hf O Hf O O O O Hf Hf O O Hf Hf Al O O Al O O O Ta Ta Al O O O O O Ta O O O O O Al O Ta O Ta Al Al O O O Ta O O O O", "tags": "000100110111100000111011001101010000010101100100101111111100111110000000112212212121222121111221222222112111122221221122112121122211211112121112111111111111111111111111111111111111", "positions_angstrom": [[3.497, 2.172, 6.539], [4.709, 10.22, 8.866], [0.591, 2.062, 8.901], [7.41, 2.561, 9.335], [2.102, 1.363, 6.549], [1.678, 7.81, 5.441], [1.082, 2.146, 10.435], [3.39, 3.365, 11.579], [9.574, 1.588, 8.557], [8.603, 1.04, 10.969], [6.073, 3.4, 9.411], [10.012, 4.885, 11.738], [5.747, 3.848, 10.906], [1.025, 2.388, 5.884], [9.637, 4.157, 6.632], [4.038, 8.484, 6.093], [7.383, 0.137, 8.508], [5.687, 0.768, 6.699], [4.786, 8.055, 10.716], [4.456, 4.586, 11.559], [9.941, 6.084, 10.656], [10.448, 8.305, 9.174], [4.884, 9.694, 10.47], [9.104, 3.6, 11.331], [1.365, 6.654, 7.822], [8.922, 6.267, 8.252], [7.929, 7.773, 10.186], [2.318, 7.75, 10.132], [2.509, 8.99, 6.199], [6.523, 7.751, 12.657], [2.26, 10.498, 5.674], [3.642, 10.191, 11.365], [4.19, 7.248, 8.47], [8.236, 1.189, 9.376], [9.948, 6.637, 5.906], [6.011, 10.142, 7.84], [7.526, 5.428, 6.212], [3.806, 7.051, 9.973], [5.747, 3.474, 6.614], [10.174, 7.369, 14.793], [4.978, 2.168, 7.153], [6.22, 0.108, 20.156], [1.203, 2.08, 15.349], [4.911, 2.234, 8.796], [9.001, 5.64, 6.761], [4.561, 5.824, 15.387], [5.216, 6.1, 6.574], [1.629, 1.094, 8.098], [0.762, 1.499, 13.893], [0.963, 3.523, 8.261], [4.929, 4.334, 15.835], [9.299, 7.132, 9.575], [7.125, 2.763, 14.595], [1.856, 2.94, 11.633], [7.368, 8.544, 11.544], [3.798, 5.537, 10.393], [4.821, 5.491, 12.8], [1.081, 8.854, 12.549], [6.573, 4.87, 8.667], [2.074, 9.091, 7.752], [7.408, 2.486, 13.012], [6.435, 9.828, 11.015], [1.891, 1.852, 12.836], [0.71, 10.444, 14.426], [8.712, 2.223, 12.104], [6.244, 4.941, 7.06], [4.938, 7.596, 7.102], [1.471, 7.997, 8.747], [6.199, 8.6, 7.374], [1.042, 6.544, 6.223], [1.518, 5.007, 5.939], [0.704, 3.779, 6.658], [9.624, 8.915, 21.382], [4.501, 10.21, 21.906], [6.314, 6.483, 23.744], [9.814, 3.96, 23.554], [6.239, 3.929, 21.451], [8.064, 5.367, 24.036], [8.06, 9.246, 25.49], [4.548, 2.495, 21.932], [6.314, 3.958, 23.552], [10.046, 5.192, 20.068], [2.814, 6.482, 23.745], [8.342, 3.791, 15.22], [4.563, 5.368, 24.036], [1.062, 0.12, 24.022], [8.067, 6.808, 25.556], [8.552, 7.554, 20.621], [9.813, 1.239, 23.736], [7.174, 6.248, 14.639], [8.024, 4.972, 21.982], [7.641, 1.97, 18.338], [9.828, 2.413, 19.775], [4.561, 9.247, 25.494], [4.564, 6.807, 25.559], [9.5, 1.08, 16.583], [6.311, 9.21, 23.54], [4.562, 3.994, 25.505], [9.814, 6.485, 23.734], [4.562, 1.552, 25.55], [9.814, 9.213, 23.538], [6.314, 7.957, 25.126], [5.196, 6.878, 19.673], [1.661, 6.175, 16.22], [2.814, 9.208, 23.54], [8.42, 6.228, 18.981], [9.636, 3.794, 21.412], [1.233, 10.445, 21.841], [5.845, 7.928, 21.06], [1.062, 5.368, 24.035], [9.814, 7.955, 25.121], [1.064, 3.994, 25.507], [1.063, 1.551, 25.552], [2.809, 2.313, 19.991], [2.814, 7.956, 25.127], [2.813, 1.234, 23.734], [8.311, 4.316, 18.233], [9.519, 2.693, 17.776], [9.814, 2.701, 25.134], [6.313, 2.7, 25.132], [4.503, 5.083, 21.758], [1.033, 1.243, 20.225], [8.062, 3.993, 25.508], [1.443, 5.277, 21.77], [2.812, 3.958, 23.551], [0.96, 2.708, 21.65], [2.655, 10.216, 16.919], [4.562, 0.118, 24.02], [1.059, 6.806, 25.556], [6.313, 1.235, 23.738], [8.026, 1.002, 20.049], [2.834, 3.776, 21.494], [8.063, 1.551, 25.554], [2.742, 8.995, 21.451], [7.958, 10.153, 21.9], [1.894, 7.795, 18.178], [0.934, 7.967, 21.305], [1.062, 9.246, 25.492], [1.257, 6.451, 20.0], [8.063, 0.121, 24.021], [3.237, 7.329, 20.42], [6.477, 5.19, 19.808], [4.515, 1.264, 20.395], [2.813, 2.7, 25.13], [6.678, 3.597, 18.467], [7.056, 1.451, 15.454], [1.02, 4.31, 11.923], [2.762, 8.964, 12.258], [9.772, 10.382, 20.0], [8.707, 9.749, 14.723], [3.429, 3.676, 16.246], [1.011, 0.507, 16.497], [8.786, 5.654, 14.933], [6.144, 8.442, 17.151], [7.303, 9.695, 17.28], [5.673, 2.79, 19.723], [3.727, 8.037, 13.361], [9.503, 5.412, 13.184], [8.817, 8.886, 12.236], [10.004, 8.93, 13.69], [0.479, 3.969, 17.208], [9.191, 6.305, 16.777], [5.712, 4.239, 17.221], [10.216, 7.23, 18.724], [6.762, 7.128, 18.236], [3.072, 9.102, 18.213], [0.143, 9.263, 16.691], [5.236, 7.107, 14.007], [7.895, 2.521, 21.356], [2.146, 4.657, 17.164], [8.025, 0.158, 16.06], [6.248, 9.494, 21.648], [2.898, 10.164, 19.736], [2.505, 5.038, 18.987], [5.611, 8.223, 15.486], [0.34, 7.456, 16.91], [0.941, 1.452, 18.135], [9.848, 1.833, 13.209], [4.667, 8.399, 18.252], [5.692, 3.515, 14.676]]}, "structure_after_r2SCAN": {"cell_angstrom": [10.5, 10.5, 31.0], "elements": "O O Si O Si O O O O O Si Si O O O O O O O Si O O Si O O O O O Si O O O O Si O Si O Si O O Si O O O Si O O O Si O Si Si Si Si Si O O O O O O O O O Si Si Si Si O Si O Si Hf O O O Hf Hf O O O O O O Hf Hf O O O O O O O O O O O O O O O Hf Hf O O Hf Hf O O Hf Hf O O O Hf O O Hf Hf Hf O Hf O O O O O Hf O O Hf Hf O Hf O O O O Hf Hf O O Hf Hf Al O O Al O O O Ta Ta Al O O O O O Ta O O O O O Al O Ta O Ta Al Al O O O Ta O O O O", "tags": "000100110111100000111011001101010000010101100100101111111100111110000000112212212121222121111221222222112111122221221122112121122211211112121112111111111111111111111111111111111111", "positions_angstrom": [[3.497, 2.172, 6.539], [4.709, 10.22, 8.866], [0.591, 2.062, 8.901], [7.403, 2.561, 9.323], [2.102, 1.363, 6.549], [1.678, 7.81, 5.441], [1.062, 2.132, 10.441], [3.323, 3.397, 11.61], [9.574, 1.588, 8.557], [8.555, 1.059, 10.976], [6.065, 3.398, 9.393], [9.914, 4.89, 11.746], [5.688, 3.836, 10.875], [1.025, 2.388, 5.884], [9.637, 4.157, 6.632], [4.038, 8.484, 6.093], [7.383, 0.137, 8.508], [5.687, 0.768, 6.699], [4.766, 8.066, 10.71], [4.406, 4.597, 11.503], [9.842, 6.153, 10.739], [10.448, 8.305, 9.174], [4.846, 9.705, 10.461], [8.957, 3.667, 11.269], [1.365, 6.654, 7.822], [8.922, 6.267, 8.252], [7.887, 7.816, 10.116], [2.305, 7.76, 10.141], [2.509, 8.99, 6.199], [6.552, 7.745, 12.612], [2.26, 10.498, 5.674], [3.584, 10.218, 11.321], [4.19, 7.248, 8.47], [8.236, 1.189, 9.376], [9.948, 6.637, 5.906], [6.011, 10.142, 7.84], [7.526, 5.428, 6.212], [3.79, 7.057, 9.967], [5.747, 3.474, 6.614], [10.044, 7.37, 14.691], [4.978, 2.168, 7.153], [5.734, -0.047, 19.895], [0.868, 2.264, 15.338], [4.911, 2.234, 8.796], [9.001, 5.64, 6.761], [4.378, 5.878, 15.185], [5.216, 6.1, 6.574], [1.629, 1.094, 8.098], [0.564, 1.647, 13.855], [0.963, 3.523, 8.261], [4.518, 4.342, 15.589], [9.275, 7.155, 9.567], [6.749, 2.667, 14.462], [1.79, 2.973, 11.627], [7.332, 8.565, 11.48], [3.741, 5.527, 10.332], [4.789, 5.566, 12.684], [1.04, 8.951, 12.63], [6.573, 4.87, 8.667], [2.074, 9.091, 7.752], [7.191, 2.506, 12.9], [6.393, 9.854, 11.008], [1.774, 1.927, 12.876], [0.446, 10.599, 14.402], [8.537, 2.302, 12.047], [6.244, 4.941, 7.06], [4.938, 7.596, 7.102], [1.471, 7.997, 8.747], [6.199, 8.6, 7.374], [1.042, 6.544, 6.223], [1.518, 5.007, 5.939], [0.704, 3.779, 6.658], [9.224, 8.878, 21.12], [4.034, 10.036, 21.667], [5.81, 6.292, 23.496], [9.31, 3.769, 23.306], [5.716, 3.729, 21.196], [7.56, 5.176, 23.788], [7.555, 9.055, 25.241], [4.086, 2.286, 21.72], [5.81, 3.767, 23.304], [9.568, 5.058, 19.859], [2.309, 6.291, 23.497], [7.909, 3.606, 15.25], [4.059, 5.177, 23.788], [0.558, -0.071, 23.773], [7.563, 6.616, 25.308], [8.172, 7.499, 20.376], [9.309, 1.048, 23.488], [7.052, 6.052, 14.513], [7.491, 4.782, 21.724], [7.078, 2.032, 17.974], [9.278, 2.313, 19.419], [4.057, 9.056, 25.245], [4.059, 6.616, 25.311], [9.112, 1.039, 16.482], [5.806, 9.02, 23.292], [4.058, 3.802, 25.257], [9.31, 6.294, 23.486], [4.057, 1.361, 25.302], [9.31, 9.022, 23.29], [5.81, 7.766, 24.878], [4.793, 6.802, 19.393], [1.312, 5.95, 16.071], [2.309, 9.017, 23.291], [8.143, 6.244, 18.74], [9.042, 3.597, 21.112], [0.698, 10.287, 21.555], [5.411, 7.776, 20.837], [0.558, 5.177, 23.786], [9.31, 7.764, 24.873], [0.56, 3.803, 25.258], [0.559, 1.36, 25.304], [2.31, 2.136, 19.824], [2.309, 7.766, 24.878], [2.308, 1.043, 23.486], [7.756, 4.375, 18.013], [8.932, 2.801, 17.429], [9.309, 2.51, 24.886], [5.809, 2.509, 24.884], [3.972, 4.865, 21.578], [0.48, 1.195, 19.934], [7.558, 3.802, 25.26], [1.029, 5.102, 21.504], [2.307, 3.767, 23.302], [0.382, 2.557, 21.387], [2.299, 10.346, 16.821], [4.057, -0.073, 23.772], [0.554, 6.615, 25.308], [5.809, 1.044, 23.49], [7.493, 0.8, 19.483], [2.367, 3.56, 21.303], [7.559, 1.36, 25.306], [2.247, 8.835, 21.186], [7.494, 10.009, 21.637], [1.681, 7.725, 17.826], [0.487, 7.794, 21.036], [0.558, 9.055, 25.244], [0.887, 6.224, 19.774], [7.559, -0.07, 23.772], [2.815, 7.173, 20.158], [5.855, 5.039, 19.586], [4.033, 1.095, 20.154], [2.309, 2.509, 24.882], [6.115, 3.625, 18.275], [6.676, 1.261, 15.169], [0.93, 4.331, 11.857], [2.7, 9.011, 12.224], [9.32, 10.285, 19.65], [8.481, 9.65, 14.661], [3.001, 3.733, 15.738], [0.634, 0.584, 16.411], [8.622, 5.448, 14.954], [5.915, 8.493, 17.098], [7.027, 9.825, 17.347], [5.112, 2.646, 19.445], [3.729, 8.134, 13.299], [9.467, 5.23, 13.269], [8.795, 8.955, 12.13], [9.874, 8.96, 13.646], [-0.415, 4.153, 16.506], [8.832, 6.474, 16.627], [5.114, 4.218, 17.046], [9.985, 7.136, 18.543], [6.432, 7.123, 18.108], [2.75, 9.091, 17.965], [-0.129, 9.288, 16.646], [5.198, 7.128, 13.911], [7.337, 2.335, 20.934], [1.48, 4.262, 16.706], [7.694, 0.084, 15.907], [5.796, 9.353, 21.4], [2.454, 10.02, 19.512], [1.786, 4.782, 18.496], [5.644, 8.243, 15.398], [0.107, 7.445, 16.718], [0.606, 1.833, 17.856], [9.67, 2.002, 13.177], [4.358, 8.436, 18.028], [5.327, 3.434, 14.518]]}, "run_times": ["melt and quench of 2 cells with the learned potential PET-MAD, 64 runs (180 atoms): 3,320 to 6,117 s each on 4 vCPUs (AMD EPYC, Intel Xeon).", "r²SCAN relaxation, 128 runs (180 atoms): 128 to 906 s each on 16 vCPUs (AMD EPYC, Intel Xeon).", "HSE06 single point, 4 runs (180 atoms): 454 to 671 s each on 16 vCPUs (AMD EPYC)."]}